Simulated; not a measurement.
{"material": "W(110) on Mo₂C(110) (ζ-Fe₂N structure)", "family": "metal films on conducting carbides and nitrides", "design": {"metal": "W(110)", "substrate": "Mo2C(110)"}, "interface": "W(110) on Mo₂C(110) (ζ-Fe₂N structure)", "metal_structure": "bcc", "model": "A clean film on a clean face, at 0 K. It is strained to a common cell with at least six of its atoms to a layer, and never to a smaller one or a multiple of that, even where the two lattices match, so it usually meets the face at many different sites. The work of adhesion is the work to part them, or twice the metal's surface energy if that is less. The contact angle follows from it by the Young–Dupré equation.", "method": "r²SCAN+rVV10 with PAW at 450 eV, in the DFT code. The learned potential PET-MAD searched for the face's reconstruction and the film's placing, and DFT relaxed the lowest that it found, with the ceramic's lower half held and the film's outer layers rigid. There is no dipole correction. Each material's crystal and surface energy, and an insulator's band edges, were calculated once beforehand, and aren't among this design's timed runs.", "check_against_measurements": {"summary": "The work of adhesion was compared with published wetting, mostly read at second hand (Samsonov 1980, Xiao 1996, Nicholas 1998, Frage 2002, and others). Nearly all is of liquid drops, whose works were divided by 0.78, the median ratio of the liquids' measured tensions to the calculated surface energies. Only six pairs on these crystals were scored, too few for a verdict. Changes between Ag, Cu, Co and Ni on TiN were 0.89 J/m² off, against 1.68 for predicting none. The one change of substrate was 2.7 J/m² off, against a single doubtful angle for Co on ZrN, so the least change is supported only for a change of metal. On TiN and TiC, Ag, Cu, Co and Sn came out 0.5 to 1.2 J/m² too high. Pairs that reacted in the laboratory or were disputed were left out, though some are allowed here, such as Co on TiC. The angle was not scored, and the height is unchecked. Those six are all on the rock salt structure. Two that were found later, Cu on Mo₂C and Ag on Ti₂SnC, were missed by 0.1 and 0.2 J/m². The second was calculated to wet fully, so its value is just twice silver's surface energy. The other structures are unchecked, as are films of Sb, Bi and compounds.", "properties": {"work of adhesion": {"bar": "missed, with an error in a change of 1.30 J/m² where at most 0.45 was allowed, on 4 independent changes where 8 were needed", "least_change_taken_as_resolved": "1.5 J/m²"}}}, "work_of_adhesion_J_per_m2": 4.66, "work_to_part_J_per_m2": 4.66, "work_to_part_before_sides_relax_J_per_m2": 5.77, "work_to_part_by_PET_MAD_J_per_m2": 4.03, "given_back_as_sides_relax_J_per_m2": {"film": 0.29, "ceramic": 0.82}, "contact_angle_degrees": 79, "metal_surface_energy_J_per_m2": 3.91, "ceramic_surface_energy_mean_of_both_faces_J_per_m2": 3.33, "first_layer_above_highest_ceramic_atom_angstrom": 1.98, "first_layer_to_nearest_ceramic_atom": {"W–Mo": {"least_angstrom": 2.41, "mean_angstrom": 2.68, "film_atoms": 11, "film_atoms_near_the_least": 7, "near_means_within_angstrom": 0.35}, "W–C": {"least_angstrom": 2.44, "mean_angstrom": 3.33, "film_atoms": 11, "film_atoms_near_the_least": 1, "near_means_within_angstrom": 0.35}}, "in_the_top_angstrom_of_a_cell_of_the_bare_face": "4 Mo and 2 C", "area_angstrom2": 79.7, "film_principal_strains": [0.0338, -0.0085], "angle_as_laid_between_film_shortest_in_plane_bond_and_face_shortest_repeat_degrees": 30.5, "k_mesh": [5, 2, 1], "crystals": ["Mo₂C is indexed in Pbcn, with a = 4.718 Å, b = 6.040 Å, c = 5.197 Å, as DFT relaxed it. It started from the Materials Project's entry mp-1552, which PET-MAD relaxed first."], "structure_relaxed_by_PET_MAD": {"cell_angstrom": [[0.0, 5.197, 0.0], [-15.329, 0.0, 0.0], [0.0, 0.0, 29.592]], "elements": ["Mo", "Mo", "Mo", "Mo", "Mo", "Mo", "Mo", "Mo", "C", "C", "C", "C", "C", "C", "C", "C", "Mo", "Mo", "Mo", "Mo", "Mo", "Mo", "Mo", "Mo", "Mo", "Mo", "Mo", "Mo", "Mo", "Mo", "Mo", "Mo", "C", "C", "C", "C", "C", "C", "C", "C", "Mo", "Mo", "Mo", "Mo", "Mo", "Mo", "Mo", "Mo", "Mo", "Mo", "Mo", "Mo", "Mo", "Mo", "Mo", "Mo", "C", "C", "C", "C", "C", "C", "C", "C", "Mo", "Mo", "Mo", "Mo", "Mo", "Mo", "Mo", "Mo", "W", "W", "W", "W", "W", "W", "W", "W", "W", "W", "W", "W", "W", "W", "W", "W", "W", "W", "W", "W", "W", "W", "W", "W", "W", "W", "W", "W", "W", "W", "W", "W", "W", "W", "W", "W", "W", "W", "W", "W", "W", "W", "W", "W"], "positions_angstrom": [[-3.366, 2.209, 5.5], [-11.03, 2.209, 5.5], [-7.199, 0.388, 5.5], [-14.864, 0.388, 5.5], [-0.824, 3.112, 6.356], [-8.489, 3.112, 6.356], [-4.656, 4.683, 6.356], [-12.32, 4.683, 6.356], [-2.696, 4.009, 5.951], [-10.36, 4.009, 5.951], [-6.528, 3.788, 5.952], [-14.193, 3.788, 5.952], [-0.053, 1.306, 7.166], [-7.717, 1.306, 7.166], [-3.885, 1.293, 7.166], [-11.549, 1.293, 7.166], [-1.97, 0.374, 7.127], [-9.634, 0.374, 7.127], [-5.802, 2.224, 7.127], [-13.467, 2.224, 7.127], [-6.932, 4.766, 8.102], [-14.597, 4.766, 8.102], [-3.101, 3.03, 8.102], [-10.766, 3.03, 8.102], [-0.57, 2.206, 8.992], [-8.235, 2.206, 8.992], [-4.404, 0.393, 8.992], [-12.068, 0.393, 8.992], [-5.556, 3.013, 9.909], [-13.221, 3.013, 9.909], [-1.724, 4.783, 9.909], [-9.388, 4.783, 9.909], [-7.485, 3.898, 9.95], [-15.149, 3.898, 9.95], [-3.652, 3.898, 9.95], [-11.317, 3.898, 9.95], [-4.825, 1.329, 10.879], [-12.484, 1.296, 10.885], [-0.965, 1.273, 10.852], [-8.646, 1.329, 10.877], [-6.75, 0.438, 10.921], [-14.395, 0.371, 10.927], [-2.89, 2.174, 10.875], [-10.581, 2.187, 10.907], [-4.004, 4.843, 11.771], [-11.716, 4.788, 11.831], [-0.198, 2.938, 11.809], [-7.871, 3.056, 11.839], [-5.338, 2.328, 12.707], [-13.01, 2.035, 12.796], [-1.433, 0.275, 12.687], [-9.185, 0.443, 12.71], [-6.425, 5.014, 13.654], [-14.123, 4.626, 13.699], [-2.6, 2.808, 13.521], [-10.22, 3.007, 13.606], [-4.502, 4.084, 13.571], [-12.174, 3.827, 13.637], [-0.684, 3.704, 13.702], [-8.312, 3.962, 13.689], [-1.941, 1.125, 14.546], [-9.628, 1.436, 14.645], [-5.787, 1.54, 14.684], [-13.503, 0.991, 14.841], [-15.392, 1.96, 14.849], [-7.611, 2.398, 14.975], [-3.929, 0.63, 14.741], [-11.475, 0.318, 14.751], [-1.617, 4.453, 15.41], [-8.686, 5.047, 15.406], [-4.68, 3.229, 15.361], [-12.638, 2.777, 15.349], [-7.994, 6.587, 17.499], [-6.625, 4.198, 17.354], [-5.224, 7.016, 17.434], [-10.754, 6.278, 17.371], [-9.378, 3.766, 17.488], [-13.479, 5.899, 17.163], [-12.102, 3.533, 17.584], [-16.188, 5.408, 17.554], [-14.908, 8.244, 17.362], [-19.116, 4.74, 17.415], [-17.702, 7.654, 17.308], [-7.246, 8.088, 19.632], [-5.85, 5.711, 19.626], [-4.47, 3.35, 19.615], [-10.041, 7.639, 19.665], [-8.65, 5.247, 19.659], [-12.841, 7.192, 19.633], [-11.434, 4.864, 19.666], [-15.58, 6.752, 19.643], [-14.207, 4.38, 19.636], [-18.392, 6.221, 19.605], [-17.012, 3.87, 19.621], [-7.946, 6.7, 21.856], [-6.552, 4.337, 21.856], [-5.159, 7.172, 21.856], [-10.733, 6.227, 21.856], [-9.34, 3.865, 21.856], [-13.52, 5.755, 21.856], [-12.127, 3.392, 21.856], [-16.307, 5.282, 21.856], [-14.914, 8.117, 21.856], [-19.094, 4.81, 21.856], [-17.701, 7.645, 21.856], [-7.249, 8.117, 24.092], [-5.856, 5.755, 24.092], [-4.462, 3.392, 24.092], [-10.036, 7.645, 24.092], [-8.643, 5.282, 24.092], [-12.823, 7.172, 24.092], [-11.43, 4.81, 24.092], [-15.61, 6.7, 24.092], [-14.217, 4.337, 24.092], [-18.398, 6.227, 24.092], [-17.004, 3.865, 24.092]]}, "structure_relaxed_by_DFT": {"cell_angstrom": [[0.0, 5.197, 0.0], [-15.329, 0.0, 0.0], [0.0, 0.0, 29.592]], "elements": ["Mo", "Mo", "Mo", "Mo", "Mo", "Mo", "Mo", "Mo", "C", "C", "C", "C", "C", "C", "C", "C", "Mo", "Mo", "Mo", "Mo", "Mo", "Mo", "Mo", "Mo", "Mo", "Mo", "Mo", "Mo", "Mo", "Mo", "Mo", "Mo", "C", "C", "C", "C", "C", "C", "C", "C", "Mo", "Mo", "Mo", "Mo", "Mo", "Mo", "Mo", "Mo", "Mo", "Mo", "Mo", "Mo", "Mo", "Mo", "Mo", "Mo", "C", "C", "C", "C", "C", "C", "C", "C", "Mo", "Mo", "Mo", "Mo", "Mo", "Mo", "Mo", "Mo", "W", "W", "W", "W", "W", "W", "W", "W", "W", "W", "W", "W", "W", "W", "W", "W", "W", "W", "W", "W", "W", "W", "W", "W", "W", "W", "W", "W", "W", "W", "W", "W", "W", "W", "W", "W", "W", "W", "W", "W", "W", "W", "W", "W"], "positions_angstrom": [[-3.366, 2.209, 5.5], [-11.03, 2.209, 5.5], [-7.199, 0.388, 5.5], [-14.864, 0.388, 5.5], [-0.824, 3.112, 6.356], [-8.489, 3.112, 6.356], [-4.656, 4.683, 6.356], [-12.32, 4.683, 6.356], [-2.696, 4.009, 5.951], [-10.36, 4.009, 5.951], [-6.528, 3.788, 5.952], [-14.193, 3.788, 5.952], [-0.053, 1.306, 7.166], [-7.717, 1.306, 7.166], [-3.885, 1.293, 7.166], [-11.549, 1.293, 7.166], [-1.97, 0.374, 7.127], [-9.634, 0.374, 7.127], [-5.802, 2.224, 7.127], [-13.467, 2.224, 7.127], [-6.932, 4.766, 8.102], [-14.597, 4.766, 8.102], [-3.101, 3.03, 8.102], [-10.766, 3.03, 8.102], [-0.57, 2.206, 8.992], [-8.235, 2.206, 8.992], [-4.404, 0.393, 8.992], [-12.068, 0.393, 8.992], [-5.556, 3.013, 9.909], [-13.221, 3.013, 9.909], [-1.724, 4.783, 9.909], [-9.388, 4.783, 9.909], [-7.485, 3.898, 9.95], [-15.149, 3.898, 9.95], [-3.652, 3.898, 9.95], [-11.317, 3.898, 9.95], [-4.818, 1.321, 10.888], [-12.484, 1.292, 10.886], [-0.967, 1.279, 10.865], [-8.645, 1.332, 10.884], [-6.75, 0.446, 10.892], [-14.406, 0.379, 10.921], [-2.891, 2.17, 10.87], [-10.584, 2.174, 10.889], [-4.009, 4.832, 11.767], [-11.751, 4.765, 11.826], [-0.181, 2.948, 11.807], [-7.88, 3.06, 11.828], [-5.363, 2.344, 12.692], [-13.022, 2.046, 12.768], [-1.458, 0.276, 12.693], [-9.233, 0.44, 12.699], [-6.455, 5.003, 13.647], [-14.143, 4.666, 13.665], [-2.633, 2.815, 13.494], [-10.252, 3.02, 13.585], [-4.532, 4.088, 13.581], [-12.203, 3.841, 13.666], [-0.701, 3.699, 13.692], [-8.356, 3.967, 13.681], [-1.969, 1.171, 14.562], [-9.63, 1.424, 14.561], [-5.813, 1.534, 14.623], [-13.506, 1.022, 14.785], [-15.406, 1.988, 14.827], [-7.635, 2.43, 14.976], [-3.934, 0.608, 14.724], [-11.506, 0.318, 14.801], [-1.648, 4.497, 15.388], [-8.646, 5.098, 15.406], [-4.716, 3.196, 15.361], [-12.669, 2.783, 15.36], [-7.979, 6.647, 17.473], [-6.591, 4.278, 17.29], [-5.219, 7.038, 17.443], [-10.753, 6.312, 17.358], [-9.373, 3.801, 17.448], [-13.484, 5.891, 17.199], [-12.082, 3.575, 17.565], [-16.189, 5.42, 17.522], [-14.924, 8.242, 17.326], [-19.112, 4.764, 17.377], [-17.695, 7.679, 17.277], [-7.239, 8.116, 19.604], [-5.86, 5.73, 19.601], [-4.465, 3.371, 19.573], [-10.03, 7.663, 19.625], [-8.642, 5.276, 19.615], [-12.838, 7.217, 19.586], [-11.419, 4.891, 19.637], [-15.577, 6.778, 19.606], [-14.196, 4.406, 19.589], [-18.38, 6.242, 19.566], [-17.011, 3.888, 19.576], [-7.941, 6.721, 21.814], [-6.547, 4.359, 21.814], [-5.154, 7.194, 21.814], [-10.728, 6.249, 21.814], [-9.334, 3.886, 21.814], [-13.515, 5.776, 21.814], [-12.121, 3.414, 21.814], [-16.302, 5.304, 21.814], [-14.908, 8.139, 21.814], [-19.089, 4.831, 21.814], [-17.695, 7.666, 21.814], [-7.244, 8.139, 24.049], [-5.85, 5.776, 24.049], [-4.457, 3.414, 24.049], [-10.031, 7.666, 24.049], [-8.637, 5.304, 24.049], [-12.818, 7.194, 24.049], [-11.424, 4.831, 24.049], [-15.605, 6.721, 24.049], [-14.212, 4.359, 24.049], [-18.392, 6.249, 24.049], [-16.998, 3.886, 24.049]]}, "run_times": ["search of a film's placings with PET-MAD (116 atoms): 137 s on 16 vCPUs (AMD EPYC).", "r²SCAN+rVV10 relaxation of a slab, 5 runs (44 to 116 atoms): 58 to 650 s each on 16 vCPUs (AMD EPYC, Intel Xeon)."]}